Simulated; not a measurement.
{"formula": "MnIrSb", "space_group": "F-43m", "property": "magnetic ground state among collinear orders", "method": {"name": "r²SCAN", "program": "dft", "known_error": "On metals of V to Ni other than oxides and halides in our tests, it told rightly whether a magnet has a net moment or is an antiferromagnet in 82 of 96, made strong magnets' net moments 14% too large on average, and gave moments to 13 of 22 that have no magnetic order."}, "notes": ["The moments are spins alone, and a site's is that within a sphere whose radius is about 0.4 of its atom's shortest bond.", "The values with spin–orbit coupling rest on a further run, with no atom moved and the spins started along c. All the others leave it out.", "The polarisation is averaged over about 0.1 eV.", "Moments that are too large can reverse the polarisation's sign, as they do in iron.", "In our tests r²SCAN made most magnetic metals' net moments too large, a few by over half. A weak moment can be several times too large, and even a large one may not be real.", "r²SCAN's large moments on Mn made several metals' volumes over 5% too large in our tests."], "caution": "Some of these results are doubtful; see the notes after them.", "values": {"magnetic_order": "ferromagnetic", "kind_of_order_is_decided_in_this_method": false, "net_moment_μB_per_formula_unit": 3.44, "magnetisation_T": 0.7, "site_moments_μB": {"Mn": 3.8, "Ir": -0.16, "Sb": -0.09}, "spin_polarisation_at_fermi_level_percent": 17, "with_spin_orbit": {"sizes_of_spin_moments_μB": {"Mn": 3.79, "Ir": 0.17}, "net_spin_moment_μB_per_formula_unit": 3.43}, "without_it_on_the_same_k_points": {"sizes_of_spin_moments_μB": {"Mn": 3.8, "Ir": 0.16}, "net_spin_moment_μB_per_formula_unit": 3.44}, "list_of_orders": [{"order": "parallel spins", "energy_meV_per_magnetic_atom": 0}, {"order": "spins opposed in 2/3 of the Mn–Mn pairs at 4.32 Å and none at 6.11 Å", "energy_meV_per_magnetic_atom": 14.5}, {"order": "spins opposed in half of the Mn–Mn pairs at 4.32 Å and 2/3 at 6.11 Å", "energy_meV_per_magnetic_atom": 15.6}, {"order": "spins opposed in half of the Mn–Mn pairs at 4.32 Å and all at 6.11 Å", "energy_meV_per_magnetic_atom": 29}]}, "measured": ["Measured: saturation moment per atom 1.27 μB (C1_b half-Heusler)."], "structure": {"cell": {"a": 6.114}, "sites": [["Mn", "4a", 0, 0, 0], ["Ir", "4c", 0.25, 0.25, 0.25], ["Sb", "4b", 0.5, 0.5, 0.5]], "relaxed_in": "r²SCAN", "starting_structure": "a calculated one from the Materials Project"}, "ground_state": {"method": "r²SCAN", "program": "dft", "energy_above_hull_meV_per_atom": 32}, "notes_on_the_results": {"notes": ["By their coarse meshes of k-points, the list's energies can be several meV off.", "The magnetic order is undecided, since the lowest states are too close to rank with confidence. One of them has opposed spins and no net moment, and the values are for another.", "This is the lowest state found from five collinear starts. The list's distances and energies, per Mn, are from rougher runs with fewer k-points, on the structure relaxed from parallel spins. With the two compared states relaxed and with the full k-points, the best other state lies 1.2 meV per Mn higher. The list leaves out further states, from +54 up.", "By our own fit to the orders' energies, the couplings compete. So a non-collinear order, which this search leaves out, is likely to be lower."]}}